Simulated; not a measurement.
{"material": "amorphous Y₀.₉Ti₀.₁O₀.₉₄N₀.₄ on monolayer WSe₂", "family": "amorphous insulators on monolayer channels", "design": {"channel": "WSe2", "host": "Y", "guest": "Ti", "share": 0.1, "nitrogen": 0.3}, "what": "one periodic stack of amorphous Y₀.₉Ti₀.₁O₀.₉₄N₀.₄ and monolayer WSe₂, with two interfaces", "formula": "Ti5W12Y45H8N21O50Se24", "method": "A stack is periodic, with one perfect trigonal prismatic sheet of 12 formula units between the two faces of a film of the insulator. The film was melted and quenched alone by the learned potential PET-MAD, with every mass set to 25 u, and four hydrogens on each face, which extra anions balance (two H₂O in an oxide). Restraints kept it within 21 Å, the anions apart, and each hydrogen on an anion near its face. That potential, with D3's dispersion, laid the sheet on the film and set the stack's height. Then r²SCAN+rVV10 relaxed its atoms for up to about eight steps at Γ, and r²SCAN at one other k-point lined up the sheet and the film's middle by the potentials at their atoms. The insulator's edges are medians over 6 cells of the glass alone, which PET-MAD quenched and r²SCAN relaxed. They are from PBE0 with 1/ε∞ of exact exchange, in one snapshot of PET-MAD's zero-point and 300 K vibrations. The sheet is cut from the 2H crystal, as r²SCAN+rVV10 relaxes that. Its edges are the free sheet's in HSE06, each moved as spin–orbit coupling moves r²SCAN's. The code is our DFT code, but for the crystal, the spin–orbit shifts and the glass's ε∞, which are VASP's.", "check_against_measurements": {"summary": "This method failed its check, against 20 barriers for holes by photoemission on MoS₂ and WS₂ of one or more layers. A change of insulator was 1.31 eV off (root mean square), where 0.5 was allowed and predicting no change gives 1.28. The values were 1.0 eV off, and the worst, one each of TiO₂ and ZnO, 2.5 eV. Three changes of channel on silica were 0.95 eV off, against 0.57. Six conduction edges by internal photoemission were from 0.4 eV too low to 1.4 eV too high. These figures are from before hydrogen was tethered to the anions in the melt. The channel's gap, which the barrier for electrons subtracts, is unchecked, as are the density, the permittivity and the bonds.", "properties": {}}, "caveats": ["The barriers rest on the dipoles of the film's faces, which the potential and the assumed amount of hydrogen set, and the standard errors leave that out. The potential feels no long-range field, and nothing keeps a film unpolarised. So a stack's barriers are for the film's middle, between faces whose own can differ by 2 eV. An insulator that is grown on a sheet may meet it quite differently, and its screening of the sheet's gap isn't included.", "A stack has a gap if r²SCAN gives it over 0.3 eV at its one k-point. The others are averaged in, and the mean is unsound if they are the majority.", "By our own rule, a cell is partly crystallised if its cations' strongest Bragg peak is over half a perfect crystal's. Glassy ones have 0.15 to 0.4 of it, and some lie between.", "The hybrid's gaps of these glasses can miss those of real films by about 2 eV either way. Silica's is 9.9 eV against a measured 8.9 (Afanas'ev and Stesmans, 2000).", "The quick quench leaves defects in some films, such as molecules of water, or silicon with under four anions."], "this_stack": {"electron_barrier_ev": 2.307, "hole_barrier_ev": -0.037, "r2scan_gap_at_one_k_point_ev": 0.744}, "mean_of_all_stacks": {"electron_barrier_ev": 2.295, "hole_barrier_ev": -0.026, "percent_with_a_gap": 100.0}, "partly_crystallised": false, "strongest_bragg_peak_of_the_cations": 0.327, "closest_pair_across_without_hydrogen": {"atoms": "Se–O", "angstrom": 2.88}, "hydrogens_on_no_anion": 0, "oxygens_with_two_or_more_hydrogens": 0, "quench_ps": 14.4, "structure_from_learned_potential": {"lattice_angstrom": [[11.424, 0.0, 0.0], [-5.712, 9.894, 0.0], [0.0, 0.0, 24.696]], "sites_fractional": [["W", 0.1677, 0.6715, 0.0655], ["Se", 0.8336, 0.3384, 0.9978], ["Se", 0.8374, 0.3407, 0.1329], ["W", 0.334, 0.0059, 0.0667], ["Se", 0.0021, 0.6733, 0.9981], ["Se", 0.0024, 0.671, 0.134], ["W", 0.1723, 0.1728, 0.0648], ["Se", 0.8364, 0.8426, 0.0031], ["Se", 0.8369, 0.8404, 0.135], ["W", 0.3356, 0.5048, 0.0653], ["Se", 0.0017, 0.1709, 0.998], ["Se", 0.0066, 0.1745, 0.1299], ["W", 0.5036, 0.8407, 0.067], ["Se", 0.1695, 0.5062, 0.9976], ["Se", 0.1679, 0.5041, 0.1325], ["W", 0.5008, 0.3386, 0.0661], ["Se", 0.1692, 0.0044, 0.9982], ["Se", 0.1694, 0.0074, 0.1345], ["W", 0.6684, 0.6732, 0.0676], ["Se", 0.3372, 0.3393, 0.9974], ["Se", 0.3353, 0.3395, 0.1333], ["W", 0.8347, 0.0078, 0.0673], ["Se", 0.5043, 0.6744, 0.9996], ["Se", 0.4997, 0.6714, 0.1345], ["W", 0.6693, 0.1731, 0.0669], ["Se", 0.3364, 0.84, 0.9993], ["Se", 0.3333, 0.8375, 0.1325], ["W", 0.8368, 0.5064, 0.0656], ["Se", 0.5012, 0.1708, 0.0001], ["Se", 0.502, 0.1728, 0.1341], ["W", 0.0051, 0.8401, 0.0672], ["Se", 0.6685, 0.507, 0.9992], ["Se", 0.6691, 0.5054, 0.1322], ["W", 0.0021, 0.3399, 0.0643], ["Se", 0.6698, 0.0078, 0.9999], ["Se", 0.6691, 0.0072, 0.1352], ["N", 0.5761, 0.2686, 0.3683], ["Ti", 0.4755, 0.8134, 0.8008], ["N", 0.4554, 0.4658, 0.7356], ["N", 0.7192, 0.0313, 0.6777], ["Y", 0.1444, 0.378, 0.3027], ["O", 0.3275, 0.1966, 0.8082], ["O", 0.44, 0.3582, 0.4534], ["N", 0.4985, 0.9788, 0.7886], ["O", 0.433, 0.7174, 0.371], ["O", 0.4648, 0.2006, 0.599], ["Y", 0.1008, 0.3606, 0.5472], ["Y", 0.0326, 0.1663, 0.4152], ["Ti", 0.9914, 0.2945, 0.7948], ["O", 0.1531, 0.0642, 0.4239], ["Y", 0.5179, 0.0791, 0.5468], ["O", 0.1822, 0.4193, 0.6409], ["O", 0.3203, 0.9669, 0.3687], ["O", 0.1433, 0.8262, 0.4782], ["O", 0.7456, 0.6202, 0.6607], ["Ti", 0.6899, 0.1842, 0.6914], ["O", 0.8365, 0.5423, 0.3634], ["O", 0.6674, 0.0053, 0.5365], ["N", 0.258, 0.6188, 0.4893], ["Y", 0.6581, 0.8117, 0.3893], ["Y", 0.9689, 0.7849, 0.6677], ["N", 0.6939, 0.4668, 0.2654], ["Y", 0.402, 0.1339, 0.4291], ["Y", 0.3826, 0.5496, 0.6652], ["Y", 0.0693, 0.6324, 0.3019], ["O", 0.9636, 0.9884, 0.655], ["Y", 0.8204, 0.0142, 0.5965], ["O", 0.9082, 0.9426, 0.5286], ["O", 0.8451, 0.1151, 0.8089], ["Y", 0.5184, 0.3264, 0.6717], ["O", 0.8208, 0.7621, 0.4127], ["Y", 0.051, 0.4728, 0.4282], ["O", 0.6056, 0.2869, 0.7486], ["O", 0.8802, 0.8199, 0.7414], ["O", 0.342, 0.0969, 0.5137], ["N", 0.5618, 0.8788, 0.88], ["O", 0.0995, 0.8577, 0.5927], ["O", 0.9072, 0.5425, 0.4686], ["Y", 0.7337, 0.1276, 0.4607], ["O", 0.964, 0.2229, 0.6082], ["Y", 0.4698, 0.0619, 0.3043], ["O", 0.0416, 0.1333, 0.3278], ["O", 0.491, 0.9931, 0.4582], ["Y", 0.4405, 0.6854, 0.2835], ["O", 0.7364, 0.5714, 0.7965], ["Y", 0.1536, 0.0157, 0.3299], ["O", 0.0639, 0.1823, 0.7433], ["O", 0.0506, 0.0026, 0.8317], ["Y", 0.8524, 0.4704, 0.7714], ["O", 0.1832, 0.3832, 0.3951], ["N", 0.4675, 0.4487, 0.6147], ["Y", 0.658, 0.6575, 0.7372], ["O", 0.2988, 0.6717, 0.8327], ["Y", 0.9449, 0.7847, 0.8189], ["Y", 0.3292, 0.8017, 0.4215], ["O", 0.6543, 0.267, 0.4933], ["Y", 0.3764, 0.0664, 0.7553], ["O", 0.4163, 0.8695, 0.2607], ["Ti", 0.1526, 0.169, 0.8085], ["O", 0.6859, 0.1338, 0.2948], ["O", 0.7977, 0.039, 0.3942], ["Y", 0.121, 0.9961, 0.516], ["Y", 0.8525, 0.0011, 0.7373], ["N", 0.6871, 0.8161, 0.2991], ["Y", 0.784, 0.6778, 0.311], ["N", 0.614, 0.2703, 0.8736], ["Y", 0.98, 0.4062, 0.6599], ["O", 0.9161, 0.3755, 0.8397], ["Y", 0.1794, 0.6904, 0.7473], ["O", 0.1389, 0.6684, 0.3827], ["O", 0.5774, 0.5461, 0.3689], ["O", 0.0167, 0.5041, 0.5775], ["O", 0.3015, 0.1623, 0.6857], ["O", 0.9855, 0.594, 0.6992], ["O", 0.8248, 0.75, 0.8918], ["O", 0.1997, 0.8823, 0.712], ["N", 0.0361, 0.6569, 0.8171], ["O", 0.9815, 0.4147, 0.3374], ["Ti", 0.6296, 0.5992, 0.6021], ["Y", 0.4837, 0.772, 0.5355], ["Y", 0.8175, 0.0486, 0.2992], ["O", 0.3452, 0.1522, 0.2853], ["Y", 0.1622, 0.7133, 0.5462], ["Y", 0.7664, 0.7451, 0.4971], ["Y", 0.531, 0.3841, 0.8139], ["N", 0.5701, 0.7087, 0.4702], ["O", 0.1933, 0.2193, 0.558], ["N", 0.9573, 0.2731, 0.4758], ["Y", 0.6693, 0.4503, 0.426], ["N", 0.3735, 0.8652, 0.5887], ["Y", 0.0977, 0.5566, 0.8712], ["N", 0.3981, 0.7098, 0.7299], ["Y", 0.5049, 0.8769, 0.6663], ["Y", 0.2952, 0.9972, 0.6327], ["N", 0.7406, 0.301, 0.6349], ["Y", 0.6206, 0.7194, 0.8801], ["Y", 0.317, 0.4995, 0.7943], ["O", 0.4755, 0.5243, 0.8541], ["O", 0.2153, 0.5869, 0.271], ["O", 0.6456, 0.8038, 0.7938], ["Y", 0.7667, 0.3472, 0.317], ["Y", 0.8031, 0.4294, 0.5471], ["Y", 0.4175, 0.3154, 0.5414], ["O", 0.8556, 0.2916, 0.7331], ["O", 0.3638, 0.4638, 0.2885], ["N", 0.5721, 0.7351, 0.6134], ["N", 0.0152, 0.7994, 0.3156], ["Y", 0.9947, 0.7302, 0.4116], ["N", 0.1385, 0.315, 0.8374], ["N", 0.6886, 0.5453, 0.5393], ["N", 0.9655, 0.2349, 0.2445], ["Y", 0.6676, 0.0987, 0.847], ["Y", 0.1377, 0.1993, 0.6533], ["O", 0.1114, 0.4643, 0.7556], ["O", 0.4893, 0.064, 0.6817], ["Y", 0.4843, 0.3719, 0.3061], ["Y", 0.4016, 0.5259, 0.4236], ["H", 0.6887, 0.4616, 0.2242], ["H", 0.3646, 0.8483, 0.2276], ["H", 0.9252, 0.2726, 0.2176], ["H", 0.0163, 0.2018, 0.2207], ["H", 0.5376, 0.2289, 0.9016], ["H", 0.8768, 0.8184, 0.9186], ["H", 0.4893, 0.8667, 0.9073], ["H", 0.6941, 0.3402, 0.8959]]}, "structure_after_r2scan": {"lattice_angstrom": [[11.424, 0.0, 0.0], [-5.712, 9.894, 0.0], [0.0, 0.0, 24.696]], "sites_fractional": [["W", 0.1343, 0.6887, 0.064], ["Se", 0.799, 0.3557, 0.9966], ["Se", 0.8032, 0.3563, 0.132], ["W", 0.2992, 0.0207, 0.0647], ["Se", 0.9674, 0.6886, 0.9966], ["Se", 0.9682, 0.6894, 0.1322], ["W", 0.1357, 0.1883, 0.0617], ["Se", 0.7985, 0.8569, 0.9982], ["Se", 0.8006, 0.8568, 0.1322], ["W", 0.3003, 0.5202, 0.0634], ["Se", 0.9661, 0.1874, 0.9944], ["Se", 0.9684, 0.188, 0.1269], ["W", 0.4679, 0.8566, 0.0644], ["Se", 0.1346, 0.5231, 0.9954], ["Se", 0.1332, 0.52, 0.131], ["W", 0.4662, 0.3562, 0.0643], ["Se", 0.1342, 0.0197, 0.9954], ["Se", 0.1332, 0.023, 0.1316], ["W", 0.6336, 0.6885, 0.0648], ["Se", 0.3023, 0.3557, 0.9947], ["Se", 0.2981, 0.3538, 0.1315], ["W", 0.7976, 0.0221, 0.0635], ["Se", 0.4677, 0.6891, 0.9968], ["Se", 0.4657, 0.6876, 0.132], ["W", 0.6342, 0.1894, 0.0653], ["Se", 0.3013, 0.856, 0.9965], ["Se", 0.2999, 0.8544, 0.1321], ["W", 0.8012, 0.5228, 0.0645], ["Se", 0.4658, 0.188, 0.9983], ["Se", 0.4663, 0.189, 0.1326], ["W", 0.9672, 0.8555, 0.0641], ["Se", 0.6342, 0.522, 0.9966], ["Se", 0.6334, 0.5224, 0.1319], ["W", 0.9671, 0.3558, 0.0623], ["Se", 0.6328, 0.0249, 0.9966], ["Se", 0.6338, 0.0223, 0.133], ["N", 0.5859, 0.2654, 0.3669], ["Ti", 0.484, 0.8068, 0.8007], ["N", 0.4659, 0.4589, 0.7383], ["N", 0.7295, 0.0247, 0.6782], ["Y", 0.157, 0.3786, 0.3035], ["O", 0.3377, 0.1907, 0.8103], ["O", 0.4498, 0.354, 0.4531], ["N", 0.5011, 0.9712, 0.7913], ["O", 0.4426, 0.7125, 0.3726], ["O", 0.4724, 0.1939, 0.5998], ["Y", 0.1105, 0.3552, 0.5472], ["Y", 0.0443, 0.1634, 0.4153], ["Ti", 0.9959, 0.2803, 0.7967], ["O", 0.1599, 0.0559, 0.4241], ["Y", 0.5287, 0.0758, 0.5469], ["O", 0.1908, 0.4156, 0.6455], ["O", 0.3304, 0.964, 0.3684], ["O", 0.1588, 0.8231, 0.4782], ["O", 0.7553, 0.6132, 0.662], ["Ti", 0.7023, 0.1776, 0.6911], ["O", 0.8497, 0.5396, 0.3619], ["O", 0.6797, 0.0032, 0.5369], ["N", 0.2706, 0.6122, 0.4898], ["Y", 0.6678, 0.8085, 0.3907], ["Y", 0.9803, 0.7792, 0.6683], ["N", 0.7016, 0.4644, 0.2642], ["Y", 0.4144, 0.1308, 0.4291], ["Y", 0.393, 0.544, 0.6669], ["Y", 0.0685, 0.6231, 0.3049], ["O", 0.9756, 0.9844, 0.6561], ["Y", 0.8323, 0.0101, 0.5963], ["O", 0.9189, 0.9358, 0.5291], ["O", 0.8513, 0.1029, 0.808], ["Y", 0.5291, 0.3184, 0.6727], ["O", 0.8263, 0.7519, 0.4128], ["Y", 0.0607, 0.4679, 0.4285], ["O", 0.6232, 0.2873, 0.7502], ["O", 0.8905, 0.8122, 0.7419], ["O", 0.3538, 0.0952, 0.5134], ["N", 0.5806, 0.8816, 0.8822], ["O", 0.1107, 0.8529, 0.5927], ["O", 0.9156, 0.5415, 0.4682], ["Y", 0.7443, 0.1244, 0.4609], ["O", 0.977, 0.2181, 0.6088], ["Y", 0.4793, 0.0588, 0.3038], ["O", 0.0552, 0.1334, 0.3283], ["O", 0.5024, 0.989, 0.4583], ["Y", 0.4532, 0.6859, 0.2855], ["O", 0.748, 0.5675, 0.7998], ["Y", 0.1649, 0.0135, 0.3302], ["O", 0.075, 0.1809, 0.7445], ["O", 0.0557, 0.9943, 0.8318], ["Y", 0.8608, 0.4598, 0.7717], ["O", 0.195, 0.3818, 0.395], ["N", 0.4773, 0.4423, 0.6169], ["Y", 0.6698, 0.6505, 0.738], ["O", 0.32, 0.6693, 0.8364], ["Y", 0.9518, 0.7742, 0.8198], ["Y", 0.3375, 0.7993, 0.4221], ["O", 0.6634, 0.2628, 0.4925], ["Y", 0.3815, 0.059, 0.756], ["O", 0.4287, 0.8672, 0.258], ["Ti", 0.1623, 0.1618, 0.809], ["O", 0.6954, 0.13, 0.2941], ["O", 0.8099, 0.0357, 0.3948], ["Y", 0.1334, 0.9926, 0.5163], ["Y", 0.8664, 0.9944, 0.7362], ["N", 0.6976, 0.8157, 0.3001], ["Y", 0.7929, 0.6757, 0.3126], ["N", 0.6162, 0.258, 0.8753], ["Y", 0.9861, 0.4002, 0.6574], ["O", 0.9105, 0.3547, 0.8409], ["Y", 0.1882, 0.6859, 0.7478], ["O", 0.1467, 0.6634, 0.384], ["O", 0.586, 0.5426, 0.3689], ["O", 0.0265, 0.4984, 0.5761], ["O", 0.3113, 0.1563, 0.6876], ["O", 0.9965, 0.5865, 0.6999], ["O", 0.8454, 0.7717, 0.8948], ["O", 0.2074, 0.8763, 0.7125], ["N", 0.0462, 0.6497, 0.8182], ["O", 0.9885, 0.4058, 0.3384], ["Ti", 0.6396, 0.5926, 0.6033], ["Y", 0.4965, 0.7702, 0.5356], ["Y", 0.8294, 0.0477, 0.3013], ["O", 0.356, 0.1509, 0.2856], ["Y", 0.1738, 0.7092, 0.5467], ["Y", 0.777, 0.7387, 0.4978], ["Y", 0.5411, 0.3785, 0.815], ["N", 0.5836, 0.7072, 0.4714], ["O", 0.2047, 0.2157, 0.5589], ["N", 0.968, 0.2694, 0.4763], ["Y", 0.6784, 0.4482, 0.4249], ["N", 0.385, 0.8628, 0.5893], ["Y", 0.1077, 0.536, 0.8643], ["N", 0.4059, 0.7039, 0.7308], ["Y", 0.5135, 0.8716, 0.6665], ["Y", 0.3052, 0.9929, 0.6331], ["N", 0.7509, 0.2925, 0.6338], ["Y", 0.6337, 0.7192, 0.8796], ["Y", 0.3302, 0.4925, 0.7971], ["O", 0.487, 0.5186, 0.8574], ["O", 0.2235, 0.5916, 0.2723], ["O", 0.6519, 0.7931, 0.7946], ["Y", 0.7742, 0.3428, 0.3163], ["Y", 0.8131, 0.4257, 0.5451], ["Y", 0.4298, 0.3118, 0.5417], ["O", 0.8724, 0.2865, 0.7322], ["O", 0.3748, 0.4643, 0.2855], ["N", 0.5836, 0.7302, 0.6138], ["N", 0.0249, 0.7975, 0.3159], ["Y", 0.0066, 0.7304, 0.4124], ["N", 0.1449, 0.3022, 0.8406], ["N", 0.6957, 0.5382, 0.5402], ["N", 0.9809, 0.2328, 0.2443], ["Y", 0.6773, 0.0969, 0.8451], ["Y", 0.1493, 0.1965, 0.6537], ["O", 0.1203, 0.4673, 0.7705], ["O", 0.5009, 0.0618, 0.6837], ["Y", 0.492, 0.3701, 0.3064], ["Y", 0.4106, 0.5247, 0.426], ["H", 0.6918, 0.4638, 0.2231], ["H", 0.3371, 0.8113, 0.2453], ["H", 0.9419, 0.2715, 0.2174], ["H", 0.0312, 0.1982, 0.2211], ["H", 0.5358, 0.2159, 0.9012], ["H", 0.9063, 0.864, 0.9057], ["H", 0.4984, 0.8671, 0.9042], ["H", 0.6951, 0.3257, 0.8984]]}, "definitions": "The barrier for holes is the channel's valence edge less the insulator's, and that for electrons is the insulator's conduction edge less the channel's. By our own rule, the glass's valence edge passes over one filled level for every 20 anions, which in oxides usually puts it 0.2 to 0.7 eV under the highest, and with nitrogen can put it further. Its conduction edge passes over up to as many empty levels that are spread over fewer than ten atoms.", "run_times": ["r²SCAN and HSE06 on the channel in our DFT code, 2 runs (3 to 12 atoms): 24 to 45 s each on 16 vCPUs (AMD EPYC, Intel Xeon).", "melt, quench and vibrations of the glass with PET-MAD, 6 runs (101 atoms): 1,977 to 2,449 s each on 4 vCPUs (AMD EPYC).", "r²SCAN relaxation of the glass in our DFT code, 6 runs (101 atoms): 224 to 475 s each on 16 vCPUs (AMD EPYC, Intel Xeon).", "levels of the glass in our DFT code, once with HSE06 and twice with dielectric-dependent PBE0, 6 runs (101 atoms): 258 to 420 s each on 16 vCPUs (AMD EPYC).", "melt and quench of the film with PET-MAD, 16 runs (129 atoms): 1,129 to 3,115 s each on 4 vCPUs (AMD EPYC, Intel Xeon).", "relaxation of the sheet on the film with PET-MAD and D3, 16 runs (165 atoms): 224 to 1,116 s each on 4 vCPUs (AMD EPYC, Intel Xeon).", "r²SCAN+rVV10 relaxation of the stack in our DFT code, 16 runs (165 atoms): 97 to 572 s each on 16 vCPUs (AMD EPYC, Intel Xeon)."]}